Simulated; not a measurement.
{"material": "amorphous SiO₂/largely crystalline HfO₂ with an oxide layer of 75% Ho and 25% Ge", "family": "dipole layers between amorphous silica and largely crystalline hafnia", "design": {"dopant": "Ho", "codopant": "Ge", "share": 25}, "added_cations_1e14_per_cm2": {"Ge": 1.81, "Ho": 5.44}, "method": "Learned potentials made this structure. NEP89 quenched the two films, and PET-MAD relaxed them, and then, with every mass set to 25 u, melted the middle of the stack at 5000 K, held it at 3200 K for 4.5 ps, cooled it to 1400 K in 9 ps and then to 100 K, and relaxed it. r²SCAN in our DFT code at 500 eV (PAW, Γ point, dipole correction) then relaxed it for up to 12 steps, towards 0.12 eV/Å. Atoms tagged 0 stayed where the potentials put them, and those tagged 2 moved as one body. The undoped stacks' and crystalline oxides' values were calculated beforehand in our DFT code, with the same PAW files. A threshold shift is the vacuum step of a blank, which is the same stack with a layer of HfO₂, less this stack's. The learned potential is poor for open 4f shells, so it melted Y in place of Ho, and only the DFT relaxation tells the two apart. There Ho is trivalent, with its 4f electrons held in the core, so their levels are left out of the gap.", "check_against_measurements": "This method missed its check: for six elements, differences between mean shifts were 0.32 V off, where 0.25 was allowed and predicting no change gives 0.44. That supports a large change's direction, and not its size. The other quantities are unchecked. No measured shift was compared for Ge. No measured shift was compared for Ho.", "limits": "There is no silicon channel, gate metal or fixed charge, and the layer was put at the interface by hand. The potentials have no explicit long-range electrostatics. PET-MAD's energies favour large dipoles more than r²SCAN's do, so it probably exaggerates differences between layers. The slab's free faces can set its gap. The melt's height is fixed by an assumed volume for each oxide, which the added thickness mostly repeats.", "note": "This is one small glass. Its step scatters from glass to glass by 0.6 to 1.2 V, depending on the layer, so only the mean of many is a prediction. A state's shares are as our DFT code divides it among the atoms, and another division would give other shares.", "caution": "Some of these results are doubtful; see the notes after them.", "zero_of_the_shifts": "The blank only adds HfO₂ to HfO₂, which should shift nothing, yet its vacuum step lies 0.26 ± 0.05 V from that of the stack with no layer, for an unknown cause. So the zero of these shifts is unsure by about that much, and those from the blank were mostly more negative than the measured ones.", "threshold_shift_of_all_cells_V": {"mean": -0.332, "standard_error": 0.077, "cells": 127, "mean_from_the_stack_with_no_layer": -0.067}, "r2SCAN": {"vacuum_step_hafnia_less_silica_eV": -0.758, "slab_gap_eV": 3.963, "highest_filled_state_shares": {"Si": 0.0, "O": 0.94, "Hf": 0.05, "Ho": 0.01, "Ge": 0.0}, "lowest_empty_state_shares": {"Si": 0.01, "O": 0.44, "Hf": 0.53, "Ho": 0.02, "Ge": 0.0}, "threshold_shift_V": -0.638, "largest_force_left_eV_per_angstrom": 0.095, "dopants": {"Ge": {"effective_coordination_number": 3.93, "oxygen_bond_angstrom": 1.752, "share_of_its_oxygens_on_Si": 0.12, "share_of_its_oxygens_on_Hf": 1.0}, "Ho": {"effective_coordination_number": 5.7, "oxygen_bond_angstrom": 2.265, "share_of_its_oxygens_on_Si": 0.38, "share_of_its_oxygens_on_Hf": 0.72}}, "Si_O_Si_bridges": 42, "oxygens_on_one_Si": 12, "O_O_bonds": 0}, "structure_from_the_learned_potentials": {"cell_angstrom": [10.5, 10.5, 29.0], "elements": "Si O O Si O O O O O O O O O O Si O O O O Si O Si O Si O O O Si O O Si O Si Si O O O O O Si O O Si Si Si Si Si O O O O O O Si Si O O O Si Si Si Si O O O O O O Si Si O O O O Hf O O Hf Hf O O Hf O O O O O Hf Hf O O Hf Hf O O Hf O O O O O Hf O O O Hf Hf Hf O O Hf O O O Hf O O O O O O O O Hf O Hf Hf Hf Hf O O O O O O O O Hf Hf Hf Hf O O O O O O O O O O Ho Ho Ge O O Ge Ho O O O Ho O Ho Ho", "tags": "100111110011010010000000101011011001100100010100000110010011110011111001221221222221111112221121211121212221121212221122112211212111221212221111111111111111111111111", "positions_angstrom": [[5.251, 5.191, 9.799], [6.033, 1.217, 6.227], [3.886, 8.082, 8.543], [4.118, 2.592, 10.942], [1.361, 1.302, 12.031], [0.592, 6.54, 11.709], [10.325, 0.373, 9.802], [6.651, 4.608, 10.358], [4.447, 2.524, 7.954], [1.002, 2.716, 5.19], [5.554, 1.804, 10.713], [8.881, 5.051, 11.374], [8.086, 0.843, 7.913], [1.431, 7.786, 9.613], [3.244, 1.565, 8.483], [6.092, 9.52, 7.759], [2.983, 1.872, 10.024], [9.304, 9.105, 7.962], [6.905, 5.936, 5.956], [1.547, 9.244, 5.794], [5.449, 5.414, 8.206], [9.769, 4.477, 8.423], [0.288, 3.91, 7.323], [2.596, 6.413, 5.917], [6.638, 7.663, 12.14], [10.462, 9.365, 5.515], [7.932, 2.548, 11.494], [6.982, 0.121, 6.929], [7.967, 9.079, 15.359], [4.194, 4.097, 10.359], [2.14, 1.703, 5.805], [4.895, 6.559, 10.539], [10.036, 4.998, 15.321], [4.805, 9.402, 8.73], [7.857, 9.764, 5.861], [8.813, 3.427, 9.227], [1.125, 5.323, 15.351], [8.753, 5.523, 7.733], [1.642, 5.239, 5.319], [2.463, 1.622, 13.235], [5.622, 3.816, 6.054], [9.032, 7.354, 5.898], [8.516, 5.862, 6.169], [6.968, 1.207, 11.236], [4.952, 2.414, 6.403], [0.376, 0.181, 11.375], [9.152, 8.893, 6.326], [4.192, 6.049, 5.898], [2.104, 0.169, 5.253], [2.278, 7.878, 5.212], [9.487, 4.816, 5.308], [9.436, 8.36, 10.608], [7.778, 0.102, 10.271], [5.515, 5.344, 6.57], [2.284, 7.912, 8.294], [5.292, 9.179, 10.3], [2.138, 6.531, 7.472], [2.01, 1.713, 7.441], [8.943, 10.39, 9.004], [0.464, 7.948, 10.88], [0.093, 5.101, 11.163], [8.043, 3.892, 10.564], [3.814, 0.082, 8.321], [1.738, 9.137, 7.398], [0.203, 5.164, 9.546], [9.62, 0.401, 12.374], [1.113, 9.257, 11.645], [3.636, 2.475, 12.477], [5.205, 7.908, 11.383], [0.465, 4.179, 5.732], [3.65, 2.209, 5.456], [4.036, 8.173, 12.47], [7.284, 10.102, 23.743], [2.036, 3.091, 23.761], [2.291, 6.763, 16.577], [2.036, 10.096, 23.749], [4.48, 6.588, 23.81], [3.774, 8.522, 19.9], [5.908, 3.092, 22.269], [9.724, 3.095, 23.807], [7.284, 3.099, 23.737], [0.663, 10.097, 22.277], [9.725, 6.599, 23.801], [9.361, 4.443, 13.956], [0.326, 7.157, 17.334], [2.788, 10.19, 19.495], [5.797, 2.54, 14.609], [6.447, 0.738, 14.728], [6.982, 4.913, 18.867], [2.036, 6.599, 23.759], [4.48, 3.086, 23.805], [0.666, 3.098, 22.286], [1.926, 3.419, 16.336], [5.556, 9.449, 20.037], [10.049, 4.846, 21.991], [7.332, 8.426, 19.69], [2.072, 8.344, 21.797], [0.528, 2.938, 20.179], [6.983, 3.192, 19.77], [8.516, 1.71, 14.872], [7.32, 8.346, 21.792], [9.92, 8.158, 15.43], [10.047, 8.348, 21.985], [5.207, 9.529, 14.869], [2.075, 4.849, 21.804], [8.578, 8.347, 23.374], [3.328, 1.339, 23.382], [2.026, 1.649, 19.621], [2.122, 5.022, 17.765], [7.322, 4.854, 21.788], [3.428, 8.844, 14.212], [4.479, 10.089, 23.807], [3.315, 3.176, 19.826], [9.725, 10.097, 23.8], [8.575, 1.346, 23.371], [7.319, 1.347, 21.785], [0.374, 0.138, 20.071], [2.794, 7.997, 18.098], [10.048, 1.35, 21.987], [4.792, 1.34, 21.986], [1.853, 1.955, 17.621], [8.936, 5.2, 18.611], [4.798, 4.843, 21.994], [3.328, 8.338, 23.383], [6.684, 0.811, 16.657], [2.586, 5.004, 19.766], [8.576, 4.846, 23.374], [8.119, 10.151, 17.281], [5.91, 10.092, 22.275], [7.334, 3.692, 16.81], [9.061, 1.571, 17.73], [5.789, 5.587, 17.315], [2.072, 1.351, 21.797], [4.796, 8.34, 21.992], [3.774, 6.506, 20.095], [7.285, 6.598, 23.753], [10.064, 9.677, 16.796], [0.666, 6.597, 22.282], [5.914, 6.593, 22.28], [3.331, 4.84, 23.387], [5.659, 4.248, 15.702], [9.355, 7.986, 19.313], [6.973, 8.448, 17.725], [1.582, 2.437, 14.364], [3.718, 3.952, 15.866], [9.067, 6.273, 15.618], [3.921, 7.279, 15.518], [8.091, 10.292, 19.314], [0.584, 3.788, 11.852], [1.513, 8.218, 15.155], [2.973, 0.248, 13.852], [8.841, 1.766, 19.933], [10.048, 2.449, 13.234], [10.065, 6.467, 18.83], [6.809, 0.424, 12.634], [6.539, 6.556, 20.01], [8.596, 2.575, 16.415], [8.243, 9.175, 12.238], [6.32, 5.764, 14.573], [9.35, 7.82, 13.503], [0.844, 6.28, 20.023], [6.085, 7.592, 15.958], [10.09, 3.635, 16.271], [0.823, 9.248, 18.536], [8.027, 6.096, 13.305]]}, "structure_after_r2SCAN": {"cell_angstrom": [10.5, 10.5, 29.0], "elements": "Si O O Si O O O O O O O O O O Si O O O O Si O Si O Si O O O Si O O Si O Si Si O O O O O Si O O Si Si Si Si Si O O O O O O Si Si O O O Si Si Si Si O O O O O O Si Si O O O O Hf O O Hf Hf O O Hf O O O O O Hf Hf O O Hf Hf O O Hf O O O O O Hf O O O Hf Hf Hf O O Hf O O O Hf O O O O O O O O Hf O Hf Hf Hf Hf O O O O O O O O Hf Hf Hf Hf O O O O O O O O O O Ho Ho Ge O O Ge Ho O O O Ho O Ho Ho", "tags": "100111110011010010000000101011011001100100010100000110010011110011111001221221222221111112221121211121212221121212221122112211212111221212221111111111111111111111111", "positions_angstrom": [[5.221, 5.208, 9.794], [6.033, 1.217, 6.227], [3.886, 8.082, 8.543], [4.069, 2.637, 10.924], [1.283, 1.374, 11.968], [0.523, 6.602, 11.674], [10.286, 0.428, 9.783], [6.603, 4.596, 10.364], [4.447, 2.524, 7.954], [1.002, 2.716, 5.19], [5.512, 1.859, 10.701], [8.832, 5.117, 11.302], [8.086, 0.843, 7.913], [1.406, 7.819, 9.602], [3.244, 1.565, 8.483], [6.092, 9.52, 7.759], [2.955, 1.882, 10.011], [9.304, 9.105, 7.962], [6.905, 5.936, 5.956], [1.547, 9.244, 5.794], [5.449, 5.414, 8.206], [9.769, 4.477, 8.423], [0.288, 3.91, 7.323], [2.596, 6.413, 5.917], [6.576, 7.724, 12.127], [10.462, 9.365, 5.515], [7.911, 2.576, 11.473], [6.982, 0.121, 6.929], [7.852, 9.201, 15.148], [4.133, 4.135, 10.322], [2.14, 1.703, 5.805], [4.884, 6.582, 10.523], [9.867, 5.064, 15.21], [4.805, 9.402, 8.73], [7.857, 9.764, 5.861], [8.797, 3.434, 9.212], [0.948, 5.416, 15.199], [8.753, 5.523, 7.733], [1.642, 5.239, 5.319], [2.361, 1.71, 13.178], [5.622, 3.816, 6.054], [9.032, 7.354, 5.898], [8.516, 5.862, 6.169], [6.928, 1.249, 11.201], [4.952, 2.414, 6.403], [0.319, 0.225, 11.353], [9.152, 8.893, 6.326], [4.192, 6.049, 5.898], [2.104, 0.169, 5.253], [2.278, 7.878, 5.212], [9.487, 4.816, 5.308], [9.386, 8.462, 10.558], [7.731, 0.135, 10.25], [5.515, 5.344, 6.57], [2.284, 7.912, 8.294], [5.275, 9.212, 10.294], [2.138, 6.531, 7.472], [2.01, 1.713, 7.441], [8.922, 10.379, 9.014], [0.407, 8.007, 10.846], [0.046, 5.153, 11.148], [8.016, 3.917, 10.537], [3.814, 0.082, 8.321], [1.738, 9.137, 7.398], [0.202, 5.175, 9.533], [9.565, 0.427, 12.356], [1.065, 9.303, 11.625], [3.55, 2.561, 12.446], [5.15, 7.94, 11.364], [0.465, 4.179, 5.732], [3.65, 2.209, 5.456], [3.941, 8.213, 12.392], [7.067, 10.204, 23.559], [1.819, 3.193, 23.577], [2.127, 6.861, 16.434], [1.819, 10.198, 23.564], [4.262, 6.69, 23.626], [3.548, 8.614, 19.75], [5.692, 3.193, 22.085], [9.506, 3.197, 23.623], [7.066, 3.2, 23.553], [0.446, 10.198, 22.093], [9.508, 6.7, 23.616], [9.194, 4.462, 13.863], [0.131, 7.223, 17.167], [2.55, 10.273, 19.345], [5.689, 2.596, 14.456], [6.302, 0.788, 14.633], [6.795, 4.977, 18.7], [1.819, 6.7, 23.575], [4.263, 3.188, 23.62], [0.448, 3.199, 22.102], [1.784, 3.514, 16.202], [5.339, 9.505, 19.813], [9.832, 4.948, 21.807], [7.109, 8.493, 19.498], [1.855, 8.446, 21.613], [0.331, 3.034, 19.994], [6.805, 3.255, 19.585], [8.404, 1.768, 14.783], [7.103, 8.447, 21.608], [9.787, 8.227, 15.302], [9.83, 8.449, 21.801], [5.068, 9.575, 14.769], [1.858, 4.95, 21.62], [8.361, 8.448, 23.19], [3.111, 1.44, 23.198], [1.822, 1.74, 19.44], [1.977, 5.12, 17.595], [7.105, 4.956, 21.604], [3.29, 8.914, 14.109], [4.262, 10.19, 23.623], [3.122, 3.265, 19.669], [9.508, 10.198, 23.616], [8.358, 1.448, 23.187], [7.102, 1.449, 21.601], [0.138, 0.235, 19.892], [2.56, 8.1, 17.948], [9.831, 1.451, 21.803], [4.575, 1.441, 21.802], [1.689, 2.04, 17.452], [8.741, 5.286, 18.45], [4.58, 4.944, 21.81], [3.111, 8.44, 23.199], [6.548, 0.892, 16.546], [2.385, 5.084, 19.608], [8.358, 4.948, 23.19], [7.984, 10.226, 17.137], [5.693, 10.194, 22.09], [7.168, 3.752, 16.682], [8.929, 1.635, 17.614], [5.627, 5.677, 17.126], [1.855, 1.453, 21.613], [4.579, 8.442, 21.808], [3.551, 6.6, 19.928], [7.068, 6.699, 23.569], [9.93, 9.743, 16.668], [0.449, 6.699, 22.098], [5.698, 6.694, 22.096], [3.114, 4.941, 23.203], [5.522, 4.311, 15.537], [9.156, 8.075, 19.143], [6.855, 8.497, 17.515], [1.445, 2.511, 14.281], [3.589, 3.98, 15.727], [8.883, 6.342, 15.464], [3.776, 7.356, 15.405], [7.87, 10.366, 19.164], [0.502, 3.846, 11.862], [1.368, 8.309, 15.016], [2.871, 0.336, 13.792], [8.634, 1.81, 19.787], [9.94, 2.483, 13.192], [9.86, 6.556, 18.659], [6.754, 0.451, 12.582], [6.326, 6.632, 19.821], [8.453, 2.651, 16.314], [8.171, 9.228, 12.221], [6.185, 5.822, 14.411], [9.271, 7.83, 13.378], [0.646, 6.387, 19.839], [5.942, 7.639, 15.774], [9.93, 3.73, 16.188], [0.619, 9.299, 18.428], [7.919, 6.141, 13.207]]}, "notes_on_the_results": {"known_limit": "Where our DFT code holds a lanthanide's 4f shell in the core, it uses pslibrary's PAW files with an added f projector. That projector was set by agreement with VASP, so a repeat in VASP isn't wholly independent. "}, "run_times": ["melt and quench of 2 cells with the learned potential PET-MAD, 64 runs (165 atoms): 2,125 to 6,753 s each on 4 vCPUs (AMD EPYC, Intel Xeon).", "r²SCAN relaxation in our DFT code, 128 runs (165 atoms): 125 to 867 s each on 16 vCPUs (AMD EPYC, Intel Xeon).", "HSE06 single point in our DFT code, 4 runs (165 atoms): 452 to 1,089 s each on 16 vCPUs (AMD EPYC, Intel Xeon)."]}